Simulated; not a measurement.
{"formula": "CrFeCoGa", "space_group": "F-43m", "property": "magnetic ground state among collinear orders", "method": {"name": "r²SCAN", "program": "dft", "known_error": "On metals of V to Ni other than oxides and halides in our tests, it told rightly whether a magnet has a net moment or is an antiferromagnet in 82 of 96, made strong magnets' net moments 14% too large on average, and gave moments to 13 of 22 that have no magnetic order. Its competing phases and elements may have used one too. Put on one zero, their energies agreed within 0.13 meV per atom in nine of ten, but about one magnetic run in fifty ended in another state."}, "notes": ["The moments are spins alone, and a site's is that within a sphere whose radius is about 0.4 of its atom's shortest bond.", "The polarisation is averaged over about 0.1 eV.", "Moments that are too large can reverse the polarisation's sign, as they do in iron.", "r²SCAN puts the magnetic metals Cr, Fe and Co too low in energy beside many of their compounds, so one that has been made can seem unstable, most of all where that element is among its competing phases.", "In our tests r²SCAN made most magnetic metals' net moments too large, a few by over half. A weak moment can be several times too large, and even a large one may not be real."], "caution": "Some of these results are doubtful; see the notes after them.", "structure": {"cell": {"a": 5.773}, "sites": [["Cr", "4a", 0, 0, 0], ["Fe", "4c", 0.25, 0.25, 0.25], ["Co", "4d", 0.75, 0.75, 0.75], ["Ga", "4b", 0.5, 0.5, 0.5]], "relaxed_in": "r²SCAN", "starting_structure": "a calculated one from the Materials Cloud three-dimensional crystals database, as copied in the data set Massive Atomic Diversity"}, "values": {"magnetic_order": "ferrimagnetic", "kind_of_order_is_decided_in_this_method": true, "net_moment_μB_per_formula_unit": 2.0, "magnetisation_T": 0.48, "site_moments_μB": {"Cr": 2.43, "Fe": -1.97, "Co": 1.45}, "spin_polarisation_at_fermi_level_percent": 71, "list_of_orders": [{"order": "the ground state's order (spins opposed in all of the Cr–Fe pairs at 2.48 Å, none of the Co–Cr pairs at 2.48 Å and all of the Co–Fe pairs at 2.86 Å)", "energy_meV_per_magnetic_atom": -163}, {"order": "spins opposed in 3/4 of the Cr–Fe pairs at 2.48 Å, 1/4 of the Co–Cr pairs at 2.48 Å and half of the Co–Fe pairs at 2.86 Å", "energy_meV_per_magnetic_atom": -121}, {"order": "spins opposed in half of the Cr–Fe pairs at 2.48 Å, half of the Co–Cr pairs at 2.48 Å and 1/3 of the Co–Fe pairs at 2.86 Å (1.8 μB on Cr)", "energy_meV_per_magnetic_atom": -92}, {"order": "parallel spins (0.7 μB on Cr)", "energy_meV_per_magnetic_atom": 0}, {"order": "Co opposed to Cr and Fe (spins opposed in none of the Cr–Fe pairs at 2.48 Å, all of the Co–Cr pairs at 2.48 Å and all of the Co–Fe pairs at 2.86 Å) (0.9 μB on Fe and 1.0 μB on Co)", "energy_meV_per_magnetic_atom": 19.0}]}, "measured": ["Measured: saturation moment per atom 0.5175 μB (cubic quaternary Heusler, LiMgPdSn type, 8 K, magnetisation isotherm)."], "ground_state": {"method": "r²SCAN", "program": "dft", "energy_above_hull_meV_per_atom": 182}, "notes_on_the_results": {"notes": ["By their coarse meshes of k-points, the list's energies can be several meV off.", "Spins are opposed in all of the Cr–Fe pairs at 2.50 Å and in all of the Co–Fe pairs at 2.89 Å.", "This is the lowest state found from 17 collinear starts. The list's distances and energies, per Cr or Fe or Co atom, are from rougher runs with fewer k-points, on the structure relaxed from parallel spins. With the two compared states relaxed and with the full k-points, this state lies 168 meV per Cr or Fe or Co atom below parallel spins. The list leaves out further states, from −65 up."]}}